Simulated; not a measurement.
{"formula": "CaBiNiO5", "space_group": "P2_1/c", "property": "Bader charges", "method": {"name": "r²SCAN+U (U = 2.4 eV on Ni), with Bader's analysis of the density", "program": "our DFT code", "known_error": "In our tests on over 100 crystals, our DFT code's and VASP's mean charges of an element differed by 0.01 e in the median, and by about 0.3 e at most, in perchlorates, where our DFT code's match a calculation with all the electrons."}, "notes": ["Sites are numbered by element in the order of the structure's list, and are given only where an element's atoms differ by 0.05 e or more.", "A Bader charge is not an oxidation state: in a salt it's usually smaller, and in an alloy it also counts how the atoms share the space.", "Our own script averages the atoms' charges, and gives any maximum of the density on a bond between two like atoms of a non-metal or metalloid to those atoms.", "The values leave out spin–orbit coupling.", "The remaining notes are on the crystal's structure and ground state.", "In our tests on oxides, the gap in r²SCAN with a U missed measured ones by 0.5 eV on average, and was about as often too wide as too narrow.", "r²SCAN+U can choose the wrong magnetic order, or give one to a crystal that really has none."], "values": {"mean_charges_e": {"Ca": 1.64, "Bi": 2.54, "Ni": 1.55, "O": -1.15}, "charges_of_unlike_sites_e": {"O1": -1.16, "O2": -1.08, "O3": -1.21, "O4": -1.15, "O5": -1.12}, "mean_basin_volumes_Å3": {"Ca": 12.8, "Bi": 13.9, "Ni": 9.2, "O": 16.8}}, "structure": {"cell": {"a": 5.838, "b": 10.392, "c": 8.296, "beta": 106.45}, "sites": [["Ca", "4e", 0.0258, 0.1005, 0.1802], ["Bi", "4e", 0.4948, 0.1012, 0.8452], ["Ni", "4e", 0.4038, 0.6161, 0.0673], ["O", "4e", 0.2286, 0.7228, 0.5236], ["O", "4e", 0.2424, 0.5243, 0.1885], ["O", "4e", 0.2821, 0.0448, 0.0116], ["O", "4e", 0.3494, 0.5466, 0.851], ["O", "4e", 0.3351, 0.2192, 0.3185]], "relaxed_in": "r²SCAN+U (U = 2.4 eV on Ni)", "starting_structure": "a calculated one from the Materials Project"}, "ground_state": {"method": "r²SCAN+U", "program": "our DFT code", "energy_above_hull_meV_per_atom": 156, "magnetic_order": "antiferromagnetic"}, "run_times": {"this_property": ["Our DFT code, r²SCAN+U single point with Bader charges (32 atoms, 90 k-points, spin-polarised): 2.2 min on 16 vCPUs (AMD EPYC)."]}}